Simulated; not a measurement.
{"formula": "BaPtF", "space_group": "R-3m", "property": "lattice thermal conductivity", "of": {"temperature_K": 300}, "method": {"name": "the phonons' Boltzmann equation with three-phonon, four-phonon and isotope scattering, and wave-like tunnelling between branches, on forces from r²SCAN", "program": "The DFT code, phono3py 4.13 and FourPhonon 1.3, with our own scripts for the force constants", "known_error": "In our test of r²SCAN near 300 K on 44 crystals that are bonded in three dimensions, it lay typically 13% above single crystals' measured values and 50% above polycrystals', and one in ten was off by a factor of 2."}, "notes": ["The crystal is taken as perfectly ordered, and any mixing of its elements on one kind of site, as in a solid solution, would usually lower the conductivity, and greatly if their masses differ widely.", "The conductivity is a mean over directions, for the perfect lattice as it is at 0 K, whether or not that survives to this temperature.", "The force constants were fitted to the forces in 124 randomly displaced supercells, with Born charges found by perturbation theory with r²SCAN.", "The strongest bonds set the cubic forces' share, which says little of a loosely held atom.", "The carriers' medians are weighted by the heat that each mode carries, and that of the free path needn't be the product of the other two. These medians follow whichever modes still carry the heat, so more scattering can raise them.", "The carriers' speed along a direction is only its part that way, and the figures that name no direction are of the mean.", "Branches are counted from the lowest at each wavevector.", "The phonons' mesh has 2,025 wavevectors, and a listed mode's share of the heat is that of all its equivalent wavevectors together. The modes nearest Γ also stand for the longer waves that the mesh misses, so their shares, and those of the lowest frequencies, depend on the mesh.", "Tunnelling between branches is in the conductivity, and is left out of the shares of the heat and of the medians.", "The grains' walls are taken to scatter every phonon. The values by axis within one grain include tunnelling.", "Wavevectors q are in the reciprocal axes of the conventional cell.", "The values leave out spin–orbit coupling."], "caution": "Some of these results are doubtful; see the notes after them.", "structure": {"cell": {"a": 4.382, "c": 25.036}, "sites": [["Ba", "6c", 0, 0, 0.0934], ["Pt", "6c", 0, 0, 0.3346], ["F", "6c", 0, 0, 0.2007]], "relaxed_in": "r²SCAN", "starting_structure": "a calculated one from the Alexandria database"}, "values": {"conductivity_W_per_m_K": 6.3, "conductivity_by_axis_W_per_m_K": {"a": 8.0, "b": 8.0, "c": 3.0}, "isotopically_pure_conductivity_W_per_m_K": 6.4, "conductivity_in_100_nm_grains_W_per_m_K": 3.9, "conductivity_by_axis_within_one_100_nm_grain_W_per_m_K": {"a": 5.2, "b": 5.2, "c": 1.5}, "frequency_below_which_heat_is_carried_in_100_nm_grains_cm-1": {"50%": 60, "90%": 114}, "percent_of_heat_by_the_lowest_three_branches_in_100_nm_grains": 65, "lattice_thermal_diffusivity_mm2_per_s": 3.7, "isochoric_heat_capacity_MJ_per_m3_K": 1.72, "heat_carriers": {"median_free_path_nm": 38, "median_speed_km_per_s": 1.8, "median_lifetime_ps": 22, "percent_of_heat_capacity_that_carries_half_the_heat": 2.2}, "heat_carriers_along_the_best_direction": {"median_speed_km_per_s": 1.4, "median_lifetime_ps": 21, "percent_of_heat_capacity_that_carries_half_the_heat": 1.6}, "heat_carriers_along_the_worst_direction": {"median_speed_km_per_s": 1.4, "median_lifetime_ps": 39, "percent_of_heat_capacity_that_carries_half_the_heat": 0.28}, "frequency_below_which_heat_is_carried_cm-1": {"50%": 46, "90%": 95}, "percent_of_heat_by_frequency_cm-1": {"0 to 20": 16, "20 to 40": 26, "40 to 60": 23, "60 to 80": 20, "80 to 100": 6, "100 to 120": 3, "120 to 140": 1, "over 140": 5}, "percent_of_heat_by_branch": {"1": 25, "2": 25, "3": 26, "4": 6, "5": 3, "6": 3, "7 to 18": 12}, "modes_that_carry_the_most_heat": [{"branch": 3, "at": "q = (1/15, 0, 0)", "equivalent_wavevectors": 6, "frequency_cm-1": 24, "speed_km_per_s": 4.0, "lifetime_ps": 140, "percent_of_heat": 6.3}, {"branch": 2, "at": "q = (1/15, 0, 0)", "equivalent_wavevectors": 6, "frequency_cm-1": 11, "speed_km_per_s": 1.8, "lifetime_ps": 400, "percent_of_heat": 3.7}, {"branch": 3, "at": "q = (0, 1/15, 1/3)", "equivalent_wavevectors": 6, "frequency_cm-1": 26, "speed_km_per_s": 3.6, "lifetime_ps": 70, "percent_of_heat": 2.1}, {"branch": 1, "at": "q = (1/15, 0, 1/3)", "equivalent_wavevectors": 6, "frequency_cm-1": 12, "speed_km_per_s": 1.6, "lifetime_ps": 280, "percent_of_heat": 1.7}, {"branch": 3, "at": "q = (1/15, 1/15, 1/3)", "equivalent_wavevectors": 12, "frequency_cm-1": 42, "speed_km_per_s": 3.7, "lifetime_ps": 34, "percent_of_heat": 1.7}, {"branch": 3, "at": "q = (0, 0, 1/3)", "equivalent_wavevectors": 2, "frequency_cm-1": 17, "speed_km_per_s": 3.7, "lifetime_ps": 150, "percent_of_heat": 1.6}, {"branch": 3, "at": "q = (1/15, 0, 1/3)", "equivalent_wavevectors": 6, "frequency_cm-1": 27, "speed_km_per_s": 3.7, "lifetime_ps": 50, "percent_of_heat": 1.6}, {"branch": 2, "at": "q = (1/15, 0, 1/3)", "equivalent_wavevectors": 6, "frequency_cm-1": 16, "speed_km_per_s": 2.4, "lifetime_ps": 110, "percent_of_heat": 1.5}], "heat_capacity_weighted_anharmonic_linewidth_percent_of_frequency": 2.4, "cubic_forces_at_classical_thermal_displacements_percent_of_harmonic": 19, "four_phonon_percent_of_heat_carrying_phonons_scattering": 7, "tunnelling_percent_of_conductivity": 1}, "ground_state": {"method": "r²SCAN", "program": "dft", "energy_above_hull_meV_per_atom": 66, "magnetic_order": "none"}, "notes_on_the_results": {"notes": ["The conductivity would be 9% higher without four-phonon scattering, and 2% lower in the relaxation-time approximation.", "Our own correction for the longest sound waves, which phono3py's mesh samples poorly, gives 10% of the conductivity.", "By the fitted force constants, the lowest optical mode at Γ is 55 cm⁻¹, moving the atoms mostly perpendicular to c, with 48% of its kinetic energy on Ba and 44% on Pt; and the lowest mode of the waves that double the cell, at q = (0, 0, 3/2), is 25 cm⁻¹, moving the atoms mostly perpendicular to c, with 83% of its kinetic energy on Pt and 16% on Ba. Under 40 cm⁻¹ the fit can be off by tens of cm⁻¹, and can hide a weak instability. A mode can be low because its atoms are heavy, so these shares needn't show which atom is held most loosely.", "A separate calculation of its harmonic spectrum, by frozen waves, found no imaginary mode at its own wavevectors.", "The remaining notes are on the crystal's structure and ground state.", "In our tests on compounds of Rh, Ir, Pd, Pt or Au with oxygen or a halogen, so narrow a gap in r²SCAN was typically 45 to 65% narrower than HSE06's, which may itself be too wide."]}, "run_times": {"this_property": ["Drawing of randomly displaced supercells: 1 s on 4 vCPUs (AMD EPYC).", "r²SCAN single point, 124 runs: from 17 s (18 atoms, 16 k-points) to 76 s (30 atoms, 12 k-points) on 4 vCPUs (Intel Xeon), summing to 77 min.", "r²SCAN single point, 4 runs (30 atoms): from 7 s (16 k-points) to 19 s (36 k-points) on 16 vCPUs (AMD EPYC), summing to 49 s.", "r²SCAN DFPT permittivity and Born charges with their ground state (6 atoms, 196 k-points, further k-points of its own for the field's response): 24 s on 16 vCPUs (AMD EPYC).", "phono3py and FourPhonon, phonon Boltzmann transport with three-phonon scattering and randomly sampled four-phonon processes, after a fit of force constants to given forces (6 atoms, 2,025 three-phonon q-points): 3.7 min on 16 vCPUs (AMD EPYC).", "Together these used 6.4 vCPU-hours."]}}